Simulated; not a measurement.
{"formula": "Sr2Pt4CuP3", "space_group": "P-4m2", "property": "optical response and colour of a metal", "method": {"name": "r²SCAN", "program": "dft", "known_error": "In our tests on 21 metals, its reflectance near 633 nm missed the measured one by 4 percentage points in the median, but by 19 to 28 in copper, TiN and AuAl₂, and in an earlier test by 38 in VN."}, "notes": ["The spectrum is that of independent particles, without local fields or spin–orbit coupling. The free electrons' damping isn't calculated, but taken as 0.1 eV. The transitions between bands are smeared by 0.1 eV, and their lifetimes, which would smooth peaks and dips, are left out.", "A reflectance is a flat surface's at normal incidence, and the colour is that of its mirror reflection in daylight. They and ε are means over polarisations. The film is free-standing and has that mean ε, and the sunlight is AM1.5G. The sphere is far smaller than the wavelength, and a value for a range is a mean over photon energy.", "The lowest plasmon is taken as the first energy at which ε₁ rises through zero with an ε₂ under 2, or under 5 if that zero is sharp. The strongest peak of energy loss can lie far higher. Over 8 eV ε₁ often grazes zero, so the plasmon can be many eV wide, and another zero could have counted. Its energy hasn't been tested against measurement."], "structure": {"cell": {"a": 4.315, "c": 9.626}, "sites": [["Sr", "2g", 0, 0.5, 0.2564], ["Pt", "1a", 0, 0, 0], ["Pt", "1b", 0.5, 0.5, 0], ["Pt", "2g", 0, 0.5, 0.6255], ["Cu", "1c", 0.5, 0.5, 0.5], ["P", "1d", 0, 0, 0.5], ["P", "2g", 0, 0.5, 0.8713]], "relaxed_in": "r²SCAN", "starting_structure": "a calculated one from the Alexandria database"}, "values": {"unscreened_plasma_energy_of_free_electrons_eV": 4.19, "least_unscreened_plasma_energy_over_polarisations_eV": 3.01, "polarisation_of_plasmon_and_onset": "across c", "lowest_plasmon_eV": 14.93, "interband_onset_eV": null, "reflectance_percent": {"450 nm": 45, "550 nm": 46, "633 nm": 47, "650 nm": 47}, "permittivity_at_633_nm": {"ε1": 1.7, "ε2": 16}, "interband_ε2": {"0.5 eV": 34, "0.75 eV": 19, "1 eV": 17, "1.25 eV": 16, "1.5 eV": 16, "2 eV": 16, "3 eV": 9.8, "5 eV": 5.7}, "colour_CIELAB": {"L*": 74, "a*": -1, "b*": 2, "C*": 2}, "sunlight_absorbed_by_an_opaque_piece_percent": 49, "daylight_through_a_10_nm_film_percent": 33, "width_of_hyperbolic_range_eV": 0.0, "absorption_of_a_small_sphere_in_water_um2_per_um3": {"400 to 700 nm": 20, "700 to 1350 nm": 8.6}, "mean_interband_ε2_from_800_to_2500_nm": 18}, "ground_state": {"method": "r²SCAN", "program": "dft", "energy_above_hull_meV_per_atom": 108, "magnetic_order": "none"}, "notes_on_the_results": {"notes": ["The free electrons' plasma energy is 4.19 eV (4.7 across c and 3.0 along c). The plasmon is given for light polarised across c, where the crystal conducts best. That polarisation's ε₁ first rises through zero at 1.35 eV, but with an ε₂ of 12 that is too damped to count as a plasmon. The lowest zero that is sharp, or has little loss, is the plasmon at 14.93 eV.", "For light polarised across c, the ε₂ of the transitions between bands is already over 1 at 0.3 eV, the lowest energy that is looked at, so no onset is given. A clear window, in which it stays under 1 just above the plasmon, is looked for only where the plasmon lies under 5 eV.", "At 633 nm, by axis, ε is 3.6 + 13i across c and −2.0 + 23i along c. Depending on the polarisation, it reflects 42% across c and 58% along c, a contrast of 15 points by the unrounded values.", "Between 0.5 and 5 eV, a small sphere of it in water absorbs with its most prominent peak at 2.96 eV, where its cross-section for each volume is 35 μm² per μm³ and ε is −1.8 + 4.4i for the polarisation that absorbs most. By 5 eV that cross-section has risen further, to 53. The sphere's plasmon needs ε₁ near −3.5 and a small ε₂.", "From 1.89 eV to 3.11 eV, ε₁ is negative for one polarisation and positive for another, and that is the widest of several such stretches. But to count as hyperbolic it has to be larger in size than ε₂ in both, and no such range is 0.05 eV wide. Within that stretch it comes nearest at 2.32 eV, where ε is 5.8 + 11i across c and −8.6 + 12i along c."]}, "run_times": {"this_property": ["r²SCAN single point with independent-particle optics (10 atoms, 300 k-points, 75-point k-mesh for the optics, 149 bands, k·p interpolation between the k-points): 69 s on 4 vCPUs (AMD EPYC)."]}}